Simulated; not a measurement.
{"formula": "Na2GaCrF8", "space_group": "Cmmm", "property": "refractive index and optical absorption", "method": {"name": "r²SCAN+U by independent particles, moved to HSE06's gap, without excitons, local fields, phonons or spin–orbit coupling", "program": "dft", "known_error": "We have no test on magnets, and in our tests on 54 other crystals with direct gaps over 1.2 eV, it missed the refractive index measured below the gap by 3% on average."}, "notes": ["In a magnet one shift for all transitions is crude, and those within an ion's own shell, which colour many such crystals, are missing.", "The onsets share the error of HSE06's gap. In our tests on 44 magnetic insulators of 3d metals, HSE06 missed the measured gap, mostly an edge of absorption, by 0.7 eV on average, and was usually too wide.", "Coordinates of k are in the reciprocal axes of the conventional cell.", "The remaining notes are on the crystal's structure and ground state.", "In our tests on five chlorides and bromides, the gap in r²SCAN with a U was up to 1.5 eV too narrow. We have tested no fluoride, whose gap may be several eV too narrow.", "r²SCAN+U can choose the wrong magnetic order, or give one to a crystal that really has none."], "caution": "The crystal's structure or ground state is in some doubt; see the notes after the results.", "structure": {"cell": {"a": 6.852, "b": 7.132, "c": 6.123}, "sites": [["Na", "4k", 0, 0, 0.2495], ["Ga", "2b", 0.5, 0, 0], ["Cr", "2c", 0.5, 0, 0.5], ["F", "4g", 0.2348, 0, 0], ["F", "4h", 0.2279, 0, 0.5], ["F", "8n", 0, 0.3267, 0.2503]], "relaxed_in": "r²SCAN+U (U = 1 eV on Cr)", "starting_structure": "a calculated one from the Alexandria database"}, "values": {"refractive_index_at_long_wavelengths": 1.43, "electronic_permittivity": 2.05, "refractive_index_at_589_nm": 1.44, "refractive_index_at_589_nm_by_polarisation": {"along a": 1.46, "along b": 1.41, "along c": 1.46}, "birefringence_at_long_wavelengths": 0.049, "birefringence_at_589_nm": 0.052, "abbe_number": 78, "onset_of_direct_absorption_at_1_per_μm_eV": 7.48, "onset_above_band_gap_eV": 2.26, "onset_of_direct_absorption_at_10_per_μm_eV": 7.66, "direct_absorption_at_589_nm_per_μm": 0, "efficiency_of_an_ideal_solar_cell_0.5_μm_thick_by_direct_absorption_percent": 0.0}, "ground_state": {"method": "r²SCAN+U", "program": "dft", "energy_above_hull_meV_per_atom": 34, "magnetic_order": "ferromagnetic", "kind_of_order_is_decided_in_this_method": false}, "notes_on_the_results": {"notes": ["Every transition is moved up by 1.80 eV, which makes the least direct gap 5.26 eV, as in HSE06. The band gap in HSE06 is 5.22 eV, and without phonons nothing is absorbed between the two.", "The transition across r²SCAN+U's least direct gap, at a point near k = (0, 0.56, 0.5), is forbidden or nearly so: its Kane energy 2|p|²/m is under 0.01 eV. No transition at that point up to 3.0 eV higher has a mean Kane energy of 1 eV.", "Direct absorption that is under 1 per μm, but can still matter in a thick piece, begins at the least direct gap of 5.26 eV.", "The polarisations' onsets lie close together: their spread, from where one reaches 1 per μm to where all do, is 0.06 eV.", "Up to 12 eV, the mean ε₂, smoothed by 0.1 eV, has peaks of 0.25 at 7.7 eV, 2.3 at 9.0 eV, 1.9 at 9.7 eV and 1.9 at 10.4 eV.", "The remaining notes are on the crystal's structure and ground state.", "The magnetic order is undecided, since the lowest states are too close to rank with confidence.", "The gap depends on the order: in r²SCAN+U and on the same k-points, another state, with opposed spins and no net moment, has a gap that is 0.11 eV wider."]}, "run_times": {"this_property": ["HSE06 single point with band energies (12 atoms, 32 k-points, bands at 3 k-points, spin-polarised): 42 s on 16 vCPUs (Intel Xeon).", "r²SCAN+U single point with independent-particle optics (12 atoms, 256 k-points, 91 bands, k·p interpolation between the k-points, spin-polarised): 2.4 min on 4 vCPUs (Intel Xeon).", "r²SCAN+U single point with independent-particle optics (12 atoms, 256 k-points, 1 k-point for the optics, 24 empty bands, spin-polarised): 97 s on 4 vCPUs (Intel Xeon).", "Together these used 27 vCPU-minutes."]}}